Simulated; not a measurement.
{"formula": "Na3As", "space_group": "Fm-3m", "property": "Bader charges", "method": {"name": "r²SCAN, with Bader's analysis of the density", "program": "our DFT code", "known_error": "In our tests on over 100 crystals, our DFT code's and VASP's mean charges of an element differed by 0.01 e in the median, and by about 0.3 e at most, in perchlorates, where our DFT code's match a calculation with all the electrons."}, "notes": ["A Bader charge is not an oxidation state: in a salt it's usually smaller, and in an alloy it also counts how the atoms share the space.", "Our own script averages the atoms' charges, and gives any maximum of the density on a bond between two like atoms of a non-metal or metalloid to those atoms.", "The remaining notes are on the crystal's structure and ground state.", "A real form can lie above another if it is made at high pressure or temperature. DFT can also misrank two forms, as r²SCAN puts rutile above anatase, and hcp Co above bcc."], "caution": "The crystal's structure or ground state is in some doubt; see the notes after the results.", "structure": {"cell": {"a": 7.075}, "sites": [["Na", "4a", 0, 0, 0], ["Na", "8c", 0.25, 0.25, 0.25], ["As", "4b", 0.5, 0.5, 0.5]], "relaxed_in": "r²SCAN", "starting_structure": "a calculated one from the Materials Project"}, "values": {"mean_charges_e": {"Na": 0.77, "As": -2.32}, "mean_basin_volumes_Å3": {"Na": 10.7, "As": 56.6}}, "ground_state": {"method": "r²SCAN", "program": "our DFT code", "energy_above_hull_meV_per_atom": 43, "magnetic_order": "none"}, "notes_on_the_results": {"notes": ["The remaining notes are on the crystal's structure and ground state.", "The crystal lies 43 meV per atom above another structure of this formula, one from the Materials Project in space group P6_3cm.", "At its size, the gap in r²SCAN is typically 20 to 40% too narrow, by our tests, and can be under half the real one."]}, "run_times": {"this_property": ["Our DFT code, r²SCAN single point with Bader charges (4 atoms, 432 k-points): 4 s on 4 vCPUs (AMD EPYC)."]}}